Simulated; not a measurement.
{"formula": "Ta3N5", "space_group": "Cmcm", "property": "point defect", "of": {"defect": "interstitial H"}, "method": {"name": "HSE06 supercell at one k-point, with the atoms relaxed from where r²SCAN left them after a search in PBEsol, and corrected for its size, with r²SCAN's changes of energy in a larger supercell of 160 atoms", "program": "VASP 6.6.1, with our DFT code for the band gap and the permittivities, and pydefect 0.10.1 for the correction", "known_error": "Hydrogen's levels were 0.09 eV from measured ones on average in eight semiconductors; those tests had no larger supercell and no relaxation in the hybrid."}, "notes": ["Charges from +1 to −1 were calculated, in a supercell of 80 atoms whose images lie 10.3 Å apart. There, at one mean-value k-point, away from Γ, VASP relaxed 18 defect structures with PBEsol, and then, with r²SCAN, the best at each charge that the defect held. A relaxation stops, often at its first step in the second functional, once it is predicted to gain under 4 meV more in the first or 8 meV in the second, and that gain is counted. One that runs out of steps may have up to 50 meV left. The size correction (after Kumagai and Oba) uses a static permittivity of 33 to 56 by axis.", "Only its likeliest places were calculated, so a lower one may have been missed. Only the nearest neighbours are listed, so longer bonds may be left out.", "A shallow level's depth isn't the hybrid's own, since the model takes its mass and permittivity from the study in r²SCAN.", "The remaining notes are on the crystal's structure and ground state.", "The gap in r²SCAN is typically 20 to 30% too narrow, by our tests."], "caution": "Some of these results are doubtful; see the notes after them.", "values": {"host_band_gap_eV": 2.24, "stable_charges": [1, 0], "transition_levels": [{"charges": "+1/0", "above_valence_band_eV": 2.24, "below_conduction_band_eV": 0.0, "kind": "shallow donor"}]}, "structure": {"cell": {"a": 3.873, "b": 10.26, "c": 10.296}, "sites": [["Ta", "4c", 0, 0.1968, 0.25], ["Ta", "8f", 0, 0.1334, 0.56], ["N", "4c", 0, 0.7631, 0.25], ["N", "8f", 0, 0.047, 0.1188], ["N", "8f", 0, 0.3079, 0.0741]], "relaxed_in": "r²SCAN", "starting_structure": "a measured one from the Crystallography Open Database"}, "ground_state": {"method": "r²SCAN", "program": "our DFT code", "energy_above_hull_meV_per_atom": 0, "magnetic_order": "none"}, "notes_on_the_results": {"notes": ["VASP then relaxed the perfect cell and four of the defect's structures in HSE06, on the same lattice. The perfect cell's atoms moved by up to 0.01 Å, which gained 0.02 eV, and the defect's structures were given the same moves beforehand. The valence-band top is the perfect cell's highest level, moved by r²SCAN's step from its k-point to the true top, and the gap of 2.2 eV is HSE06's by our DFT code. These values leave out spin–orbit coupling, which hardly changes the ground state's gap.", "With r²SCAN, VASP also relaxed the states that are stable or nearly so in a larger supercell, of 160 atoms whose images lie 12.9 Å apart, and corrected them likewise. That changed their energies by 0.00 eV at +1. HSE06 wasn't run in that cell, and its energies at those charges are given the same changes.", "As the Fermi level rises through the gap, the defect's charge goes from +1 to 0. (+1/0) is shallow: no deeper state of its electron was found, and a hydrogen-like model with a calculated band mass of 0.46 free-electron masses binds it by under 0.01 eV. No negative state was found to be stable in the gap (though the crossing (+1/−1) lies only 0.30 eV inside the conduction band).", "Counting from the valence-band top, the study from r²SCAN's energies, in the same gap, has (+1/0) shallow, under 0.01 eV from the conduction-band bottom by a hydrogen-like model.", "At a charge of +1, it has 1 N at 1.04 Å.", "At a charge of −1 it can rearrange, but the best such structure that was found misses being stable by 0.61 eV where it comes nearest: it has 2 Ta at 2.00 to 2.05 Å and 1 N at 2.15 Å.", "The defect's own relaxation in HSE06 gained 0.01 eV at +1, 0.01 eV at 0 and 0.01 eV at −1.", "From H₂ gas at 1000 K and 1 bar, whatever else that would form, H⁺ costs −0.98 eV with the Fermi level at the valence-band top.", "These further numbers aren't settled. Another state at a charge of 0 isn't counted, since some of the charge is in a band. If it is counted, then by HSE06's own states, at +1, 0 and −1, (+1/0) lies 0.32 eV inside the conduction band. The energy of so spread an electron depends on the cell. At its one k-point, the perfect crystal's lowest empty level lies 0.55 eV above the conduction-band bottom, and the electron gains up to 0.13 eV by exchange with itself."]}, "run_times": {"this_property": ["Our DFT code, r²SCAN single point (16 atoms, 48 k-points): 7 s on 4 vCPUs (AMD EPYC).", "Our DFT code, HSE06 single point with band energies (16 atoms, 81 k-points, bands at 10 k-points): 2.4 min on 16 vCPUs (AMD EPYC).", "Our DFT code, r²SCAN single point with band energies (16 atoms, 96 k-points, bands at 4 k-points): 10 s on 4 vCPUs (AMD EPYC).", "Our DFT code, r²SCAN DFPT Γ-point phonons, permittivity and Born charges with their ground state (16 atoms, 80 k-points, further k-points of its own for the field's response): 58 s on 16 vCPUs (Intel Xeon).", "pydefect, finite-size charge corrections, 21 runs: 2 to 3 s each on 4 vCPUs (AMD EPYC), summing to 50 s.", "Its runs, timed or not, include those on the perfect crystal, and the semilocal search for the defect's structures."]}}